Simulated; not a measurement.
{"material": "amorphous Y₀.₈Mg₀.₂O₁.₄ on GaN", "family": "amorphous insulators on GaN and silicon carbide", "design": {"channel": "GaN", "host": "Y", "guest": "Mg", "share": 0.2, "nitrogen": 0}, "what": "one periodic stack of amorphous Y₀.₈Mg₀.₂O₁.₄ and GaN(0001), with two interfaces", "formula": "Ga120Mg9Y36H18N120O72", "method": "Quenched from the melt with the learned potential PET-MAD, and partly relaxed in r²SCAN with the channel's inner planes held. The barriers use this stack's line-up, HSE06 edges for the channel, and dielectric-dependent PBE0 edges for the vibrating glass. The channel is two mirrored halves, whose backs are capped with hydrogen and face each other across a gap.", "check_against_measurements": {"summary": "Barriers for holes were compared with 18 photoemission values from three groups, mostly of simple oxides on GaN. A change of insulator within one group's values was 0.63 eV off, against 1.03 eV for predicting no change, but among the metal oxides alone it was hardly better than predicting no change. Barriers for electrons failed the same check (1.6 eV off, no better than no change), and oxynitrides, the interface's own dipole and the other properties are unchecked.", "properties": {"barrier for holes": {"bar": "missed, with an error in a change of 0.63 eV, where 0.5 was allowed and predicting no change gives 1.03", "least_change_taken_as_resolved": "0.65 eV"}}, "failed": {"barrier for electrons": "an error in a change of 1.63 eV, against a bar of 0.50 and 1.60 for predicting no change"}}, "known_limit": "Against 12 measured cases on GaN and SiC, ten of this method's conduction edges were within about 0.8 eV, as often high as low. MgO's was about 3 eV too low, and that of an oxide of Al and Ti 1.5 eV too high. So a change in the barrier for electrons between insulators was no better than predicting none.", "caveats": ["By our own rule, a cell is partly crystallised if its cations' strongest Bragg peak is over half a perfect crystal's. Glassy ones have 0.15 to 0.4 of it, and some lie between.", "The hybrid's gaps of these glasses can miss those of real films by about 2 eV either way. Silica's is 9.9 eV against a measured 8.9 (Afanas'ev and Stesmans, 2000), and MgO's barriers on GaN are 2.3 eV for holes and 0.1 for electrons, against a measured 1.2 and 2.8 (Supardan and colleagues, 2019)."], "quench_ps": 13.8, "partly_crystallised": false, "strongest_bragg_peak_of_the_cations": 0.435, "barriers_ev": {"electrons": 1.873, "holes": 0.785}, "r2scan_gap_at_one_k_point_ev": 2.264, "largest_force_left_ev_angstrom": 0.479, "structure_from_learned_potential": {"lattice_angstrom": [[9.567, 5.524, 0.0], [-9.567, 5.524, 0.0], [0.0, 0.0, 47.035]], "sites_fractional": [["Ga", 0.9981, 0.4989, 0.5988], ["Ga", 0.1677, 0.8314, 0.597], ["Ga", 0.9935, 0.996, 0.5972], ["Ga", 0.169, 0.3374, 0.5872], ["Ga", 0.3338, 0.6649, 0.5947], ["Ga", 0.3224, 0.1584, 0.5974], ["Ga", 0.5053, 0.4965, 0.5975], ["Ga", 0.6607, 0.829, 0.5978], ["Ga", 0.4982, 0.9975, 0.5953], ["Ga", 0.6681, 0.3338, 0.5967], ["Ga", 0.8346, 0.6698, 0.5998], ["Ga", 0.8332, 0.1642, 0.5991], ["N", 0.1635, 0.6624, 0.5828], ["N", 0.3306, 0.9985, 0.5823], ["N", 0.1606, 0.1644, 0.5828], ["N", 0.3397, 0.4991, 0.5816], ["N", 0.4987, 0.8314, 0.5819], ["N", 0.4949, 0.3246, 0.5837], ["N", 0.6676, 0.6664, 0.5833], ["N", 0.8291, 0.9978, 0.5838], ["N", 0.6707, 0.1678, 0.5834], ["N", 0.8342, 0.5023, 0.5841], ["N", 0.0004, 0.8341, 0.5837], ["N", 0.9982, 0.3328, 0.5833], ["Ga", 0.1657, 0.6662, 0.5416], ["Ga", 0.3328, 0.9993, 0.5413], ["Ga", 0.166, 0.1639, 0.5404], ["Ga", 0.3371, 0.5024, 0.5399], ["Ga", 0.5008, 0.8336, 0.541], ["Ga", 0.4993, 0.3319, 0.5419], ["Ga", 0.6678, 0.6672, 0.5421], ["Ga", 0.8324, 0.9997, 0.5421], ["Ga", 0.6675, 0.1671, 0.5418], ["Ga", 0.8336, 0.5012, 0.5423], ["Ga", 0.9996, 0.8325, 0.5421], ["Ga", 0.9967, 0.3333, 0.5408], ["N", 0.0, 0.5, 0.5277], ["N", 0.1667, 0.8333, 0.5277], ["N", 0.0, 0.0, 0.5277], ["N", 0.1667, 0.3333, 0.5277], ["N", 0.3333, 0.6667, 0.5277], ["N", 0.3333, 0.1667, 0.5277], ["N", 0.5, 0.5, 0.5277], ["N", 0.6667, 0.8333, 0.5277], ["N", 0.5, 0.0, 0.5277], ["N", 0.6667, 0.3333, 0.5277], ["N", 0.8333, 0.6667, 0.5277], ["N", 0.8333, 0.1667, 0.5277], ["Ga", 0.0, 0.5, 0.4861], ["Ga", 0.1667, 0.8333, 0.4861], ["Ga", 0.0, 0.0, 0.4861], ["Ga", 0.1667, 0.3333, 0.4861], ["Ga", 0.3333, 0.6667, 0.4861], ["Ga", 0.3333, 0.1667, 0.4861], ["Ga", 0.5, 0.5, 0.4861], ["Ga", 0.6667, 0.8333, 0.4861], ["Ga", 0.5, 0.0, 0.4861], ["Ga", 0.6667, 0.3333, 0.4861], ["Ga", 0.8333, 0.6667, 0.4861], ["Ga", 0.8333, 0.1667, 0.4861], ["N", 0.1667, 0.6667, 0.4725], ["N", 0.3333, 1.0, 0.4725], ["N", 0.1667, 0.1667, 0.4725], ["N", 0.3333, 0.5, 0.4725], ["N", 0.5, 0.8333, 0.4725], ["N", 0.5, 0.3333, 0.4725], ["N", 0.6667, 0.6667, 0.4725], ["N", 0.8333, 1.0, 0.4725], ["N", 0.6667, 0.1667, 0.4725], ["N", 0.8333, 0.5, 0.4725], ["N", 0.0, 0.8333, 0.4725], ["N", 1.0, 0.3333, 0.4725], ["Ga", 0.1667, 0.6667, 0.4309], ["Ga", 0.3333, 1.0, 0.4309], ["Ga", 0.1667, 0.1667, 0.4309], ["Ga", 0.3333, 0.5, 0.4309], ["Ga", 0.5, 0.8333, 0.4309], ["Ga", 0.5, 0.3333, 0.4309], ["Ga", 0.6667, 0.6667, 0.4309], ["Ga", 0.8333, 1.0, 0.4309], ["Ga", 0.6667, 0.1667, 0.4309], ["Ga", 0.8333, 0.5, 0.4309], ["Ga", 0.0, 0.8333, 0.4309], ["Ga", 1.0, 0.3333, 0.4309], ["N", 0.0, 0.5, 0.4173], ["N", 0.1667, 0.8333, 0.4173], ["N", 0.0, 0.0, 0.4173], ["N", 0.1667, 0.3333, 0.4173], ["N", 0.3333, 0.6667, 0.4173], ["N", 0.3333, 0.1667, 0.4173], ["N", 0.5, 0.5, 0.4173], ["N", 0.6667, 0.8333, 0.4173], ["N", 0.5, 0.0, 0.4173], ["N", 0.6667, 0.3333, 0.4173], ["N", 0.8333, 0.6667, 0.4173], ["N", 0.8333, 0.1667, 0.4173], ["Ga", 0.0, 0.5, 0.3757], ["Ga", 0.1667, 0.8333, 0.3757], ["Ga", 0.0, 0.0, 0.3757], ["Ga", 0.1667, 0.3333, 0.3757], ["Ga", 0.3333, 0.6667, 0.3757], ["Ga", 0.3333, 0.1667, 0.3757], ["Ga", 0.5, 0.5, 0.3757], ["Ga", 0.6667, 0.8333, 0.3757], ["Ga", 0.5, 0.0, 0.3757], ["Ga", 0.6667, 0.3333, 0.3757], ["Ga", 0.8333, 0.6667, 0.3757], ["Ga", 0.8333, 0.1667, 0.3757], ["N", 0.1667, 0.6667, 0.362], ["N", 0.3333, 1.0, 0.362], ["N", 0.1667, 0.1667, 0.362], ["N", 0.3333, 0.5, 0.362], ["N", 0.5, 0.8333, 0.362], ["N", 0.5, 0.3333, 0.362], ["N", 0.6667, 0.6667, 0.362], ["N", 0.8333, 1.0, 0.362], ["N", 0.6667, 0.1667, 0.362], ["N", 0.8333, 0.5, 0.362], ["N", 0.0, 0.8333, 0.362], ["N", 1.0, 0.3333, 0.362], ["H", 0.3333, 1.0, 0.3404], ["H", 0.1667, 0.1667, 0.3404], ["H", 0.3333, 0.5, 0.3404], ["H", 0.5, 0.8333, 0.3404], ["H", 0.6667, 0.6667, 0.3404], ["H", 0.6667, 0.1667, 0.3404], ["H", 0.8333, 0.5, 0.3404], ["H", 0.0, 0.8333, 0.3404], ["H", 1.0, 0.3333, 0.3404], ["Ga", 0.9911, 0.4937, 0.998], ["Ga", 0.1606, 0.8315, 0.9976], ["Ga", 0.9924, 0.9945, 0.9998], ["Ga", 0.1657, 0.3324, 0.0016], ["Ga", 0.3305, 0.6713, 0.0014], ["Ga", 0.3302, 0.1676, 0.0078], ["Ga", 0.5041, 0.5027, 0.0018], ["Ga", 0.6663, 0.8341, 0.9976], ["Ga", 0.5026, 0.0008, 0.0071], ["Ga", 0.6637, 0.3369, 0.9985], ["Ga", 0.8328, 0.6668, 0.9989], ["Ga", 0.8368, 0.1651, 0.9974], ["N", 0.1596, 0.6654, 0.0129], ["N", 0.332, 0.9988, 0.0127], ["N", 0.1614, 0.1619, 0.0147], ["N", 0.334, 0.503, 0.0137], ["N", 0.4993, 0.8338, 0.0147], ["N", 0.498, 0.332, 0.0149], ["N", 0.6686, 0.6708, 0.0138], ["N", 0.8292, 0.9996, 0.0136], ["N", 0.6691, 0.1699, 0.0122], ["N", 0.8287, 0.4987, 0.0135], ["N", 0.9994, 0.8328, 0.0136], ["N", 0.9982, 0.332, 0.0135], ["Ga", 0.1647, 0.6657, 0.0545], ["Ga", 0.3313, 0.9975, 0.0565], ["Ga", 0.1636, 0.1657, 0.0564], ["Ga", 0.3335, 0.5004, 0.0553], ["Ga", 0.5008, 0.8313, 0.0562], ["Ga", 0.5022, 0.3352, 0.0564], ["Ga", 0.6685, 0.6685, 0.055], ["Ga", 0.8322, 0.0, 0.0547], ["Ga", 0.67, 0.1697, 0.0552], ["Ga", 0.8338, 0.5009, 0.0547], ["Ga", 0.9995, 0.8329, 0.0548], ["Ga", 0.9992, 0.3336, 0.0548], ["N", 0.0, 0.5, 0.0688], ["N", 0.1667, 0.8333, 0.0688], ["N", 0.0, 0.0, 0.0688], ["N", 0.1667, 0.3333, 0.0688], ["N", 0.3333, 0.6667, 0.0688], ["N", 0.3333, 0.1667, 0.0688], ["N", 0.5, 0.5, 0.0688], ["N", 0.6667, 0.8333, 0.0688], ["N", 0.5, 0.0, 0.0688], ["N", 0.6667, 0.3333, 0.0688], ["N", 0.8333, 0.6667, 0.0688], ["N", 0.8333, 0.1667, 0.0688], ["Ga", 0.0, 0.5, 0.1104], ["Ga", 0.1667, 0.8333, 0.1104], ["Ga", 0.0, 0.0, 0.1104], ["Ga", 0.1667, 0.3333, 0.1104], ["Ga", 0.3333, 0.6667, 0.1104], ["Ga", 0.3333, 0.1667, 0.1104], ["Ga", 0.5, 0.5, 0.1104], ["Ga", 0.6667, 0.8333, 0.1104], ["Ga", 0.5, 0.0, 0.1104], ["Ga", 0.6667, 0.3333, 0.1104], ["Ga", 0.8333, 0.6667, 0.1104], ["Ga", 0.8333, 0.1667, 0.1104], ["N", 0.1667, 0.6667, 0.124], ["N", 0.3333, 1.0, 0.124], ["N", 0.1667, 0.1667, 0.124], ["N", 0.3333, 0.5, 0.124], ["N", 0.5, 0.8333, 0.124], ["N", 0.5, 0.3333, 0.124], ["N", 0.6667, 0.6667, 0.124], ["N", 0.8333, 1.0, 0.124], ["N", 0.6667, 0.1667, 0.124], ["N", 0.8333, 0.5, 0.124], ["N", 0.0, 0.8333, 0.124], ["N", 1.0, 0.3333, 0.124], ["Ga", 0.1667, 0.6667, 0.1657], ["Ga", 0.3333, 1.0, 0.1657], ["Ga", 0.1667, 0.1667, 0.1657], ["Ga", 0.3333, 0.5, 0.1657], ["Ga", 0.5, 0.8333, 0.1657], ["Ga", 0.5, 0.3333, 0.1657], ["Ga", 0.6667, 0.6667, 0.1657], ["Ga", 0.8333, 1.0, 0.1657], ["Ga", 0.6667, 0.1667, 0.1657], ["Ga", 0.8333, 0.5, 0.1657], ["Ga", 0.0, 0.8333, 0.1657], ["Ga", 1.0, 0.3333, 0.1657], ["N", 0.0, 0.5, 0.1793], ["N", 0.1667, 0.8333, 0.1793], ["N", 0.0, 0.0, 0.1793], ["N", 0.1667, 0.3333, 0.1793], ["N", 0.3333, 0.6667, 0.1793], ["N", 0.3333, 0.1667, 0.1793], ["N", 0.5, 0.5, 0.1793], ["N", 0.6667, 0.8333, 0.1793], ["N", 0.5, 0.0, 0.1793], ["N", 0.6667, 0.3333, 0.1793], ["N", 0.8333, 0.6667, 0.1793], ["N", 0.8333, 0.1667, 0.1793], ["Ga", 0.0, 0.5, 0.2209], ["Ga", 0.1667, 0.8333, 0.2209], ["Ga", 0.0, 0.0, 0.2209], ["Ga", 0.1667, 0.3333, 0.2209], ["Ga", 0.3333, 0.6667, 0.2209], ["Ga", 0.3333, 0.1667, 0.2209], ["Ga", 0.5, 0.5, 0.2209], ["Ga", 0.6667, 0.8333, 0.2209], ["Ga", 0.5, 0.0, 0.2209], ["Ga", 0.6667, 0.3333, 0.2209], ["Ga", 0.8333, 0.6667, 0.2209], ["Ga", 0.8333, 0.1667, 0.2209], ["N", 0.1667, 0.6667, 0.2345], ["N", 0.3333, 1.0, 0.2345], ["N", 0.1667, 0.1667, 0.2345], ["N", 0.3333, 0.5, 0.2345], ["N", 0.5, 0.8333, 0.2345], ["N", 0.5, 0.3333, 0.2345], ["N", 0.6667, 0.6667, 0.2345], ["N", 0.8333, 1.0, 0.2345], ["N", 0.6667, 0.1667, 0.2345], ["N", 0.8333, 0.5, 0.2345], ["N", 0.0, 0.8333, 0.2345], ["N", 1.0, 0.3333, 0.2345], ["H", 0.3333, 1.0, 0.2562], ["H", 0.1667, 0.1667, 0.2562], ["H", 0.3333, 0.5, 0.2562], ["H", 0.5, 0.8333, 0.2562], ["H", 0.6667, 0.6667, 0.2562], ["H", 0.6667, 0.1667, 0.2562], ["H", 0.8333, 0.5, 0.2562], ["H", 0.0, 0.8333, 0.2562], ["H", 1.0, 0.3333, 0.2562], ["O", 0.9956, 0.0039, 0.6372], ["Y", 0.3875, 0.0677, 0.8338], ["O", 0.1833, 0.6026, 0.7733], ["O", 0.6724, 0.3424, 0.6365], ["O", 0.7429, 0.4288, 0.9017], ["O", 0.8096, 0.7296, 0.9013], ["O", 0.7303, 0.1819, 0.7486], ["Y", 0.3613, 0.0412, 0.9156], ["O", 0.0955, 0.8648, 0.7725], ["Y", 0.4816, 0.1696, 0.6543], ["O", 0.0138, 0.8627, 0.6904], ["O", 0.8383, 0.6744, 0.9601], ["Y", 0.7604, 0.5565, 0.8106], ["O", 0.4603, 0.7818, 0.7904], ["O", 0.3327, 0.6843, 0.9625], ["O", 0.554, 0.3236, 0.819], ["O", 0.7412, 0.0328, 0.8108], ["Y", 0.0285, 0.1728, 0.9358], ["O", 0.2874, 0.1397, 0.7411], ["Y", 0.0548, 0.8878, 0.8181], ["Y", 0.3138, 0.541, 0.8778], ["O", 0.611, 0.1216, 0.6858], ["Y", 0.1913, 0.7723, 0.8668], ["Mg", 0.6267, 0.3336, 0.8655], ["O", 0.4451, 0.1701, 0.8783], ["Y", 0.4582, 0.4571, 0.8293], ["Y", 0.6367, 0.5831, 0.7357], ["O", 0.4049, 0.4928, 0.7307], ["Y", 0.9931, 0.8456, 0.9314], ["O", 0.8465, 0.4358, 0.7885], ["O", 0.8335, 0.6844, 0.6386], ["Mg", 0.8642, 0.6034, 0.8788], ["O", 0.1749, 0.9556, 0.8603], ["O", 0.5836, 0.0836, 0.9195], ["O", 0.1887, 0.3203, 0.9636], ["O", 0.6893, 0.9443, 0.8819], ["O", 0.2802, 0.1278, 0.6363], ["O", 0.6382, 0.78, 0.747], ["O", 0.648, 0.8303, 0.6369], ["O", 0.4281, 0.9155, 0.8559], ["Y", 0.0557, 0.5269, 0.8117], ["Y", 0.4131, 0.2545, 0.7784], ["Mg", 0.1763, 0.6601, 0.6478], ["O", 0.642, 0.8394, 0.9603], ["Y", 0.1612, 0.1405, 0.8721], ["O", 0.5859, 0.5756, 0.7878], ["Y", 0.3652, 0.5752, 0.7691], ["O", 0.5, 0.632, 0.9089], ["Mg", 0.6845, 0.5134, 0.6575], ["O", 0.5137, 0.493, 0.9635], ["O", 0.1658, 0.8448, 0.9586], ["O", 0.2576, 0.3924, 0.6705], ["O", 0.99, 0.3075, 0.8191], ["O", 0.8652, 0.1804, 0.6382], ["Y", 0.8369, 0.4299, 0.7387], ["Y", 0.2969, 0.2978, 0.708], ["O", 0.2986, 0.3819, 0.7929], ["O", 0.7905, 0.4719, 0.6906], ["Y", 0.1456, 0.65, 0.9357], ["Y", 0.863, 0.1378, 0.8519], ["O", 0.3304, 0.8292, 0.9095], ["Y", 0.6988, 0.7583, 0.8657], ["O", 0.5002, 0.0055, 0.6334], ["Y", 0.069, 0.2152, 0.6571], ["O", 0.8527, 0.1767, 0.9585], ["O", 0.319, 0.634, 0.6324], ["O", 0.9428, 0.3414, 0.7066], ["O", 0.309, 0.3586, 0.8628], ["Mg", 0.5862, 0.0519, 0.8765], ["O", 0.7592, 0.9807, 0.6934], ["Y", 0.5538, 0.8608, 0.9231], ["O", 0.4956, 0.6642, 0.8444], ["Y", 0.5164, 0.1543, 0.7249], ["O", 0.2353, 0.8356, 0.8181], ["O", 0.4603, 0.7832, 0.6828], ["O", 0.0377, 0.6973, 0.9025], ["Y", 0.0693, 0.9634, 0.7358], ["O", 0.4689, 0.085, 0.7878], ["O", 0.4499, 0.2539, 0.6924], ["Mg", 0.6011, 0.9579, 0.6599], ["O", 0.6998, 0.2088, 0.8508], ["O", 0.1687, 0.8189, 0.6359], ["O", 0.9992, 0.1833, 0.8904], ["O", 0.97, 0.4788, 0.9594], ["O", 0.003, 0.0601, 0.8368], ["Y", 0.8884, 0.1433, 0.7243], ["O", 0.9623, 0.6391, 0.8392], ["Y", 0.6832, 0.8327, 0.7918], ["Y", 0.6999, 0.197, 0.7968], ["O", 0.5219, 0.4935, 0.6358], ["O", 0.0055, 0.4898, 0.6382], ["O", 0.976, 0.072, 0.7602], ["Y", 0.2906, 0.8495, 0.7734], ["O", 0.1884, 0.493, 0.9152], ["Y", 0.3493, 0.5156, 0.9452], ["O", 0.4048, 0.9307, 0.7337], ["O", 0.9802, 0.9913, 0.9615], ["O", 0.6054, 0.3616, 0.7484], ["O", 0.2413, 0.1213, 0.8104], ["O", 0.8585, 0.6406, 0.7386], ["Y", 0.6728, 0.5483, 0.9312], ["O", 0.8133, 0.7807, 0.8212], ["O", 0.1664, 0.067, 0.9163], ["O", 0.6803, 0.6492, 0.6887], ["O", 0.6699, 0.5344, 0.855], ["O", 0.6463, 0.3372, 0.9601], ["Mg", 0.123, 0.9439, 0.6538], ["Y", 0.7739, 0.2964, 0.9339], ["Y", 0.8136, 0.8497, 0.665], ["O", 0.2212, 0.6091, 0.8459], ["Y", 0.5605, 0.8825, 0.7193], ["O", 0.0701, 0.1431, 0.6998], ["Y", 0.8336, 0.3322, 0.6664], ["Mg", 0.4022, 0.7706, 0.8295], ["Y", 0.4444, 0.6003, 0.6625], ["Y", 0.0844, 0.1955, 0.7989], ["Mg", 0.8832, 0.6684, 0.6978]]}, "structure_after_r2scan": {"lattice_angstrom": [[9.567, 5.524, 0.0], [-9.567, 5.524, 0.0], [0.0, 0.0, 47.035]], "sites_fractional": [["Ga", 0.0006, 0.4999, 0.5976], ["Ga", 0.1694, 0.8322, 0.5968], ["Ga", 0.9965, 0.9978, 0.5978], ["Ga", 0.1709, 0.3369, 0.5881], ["Ga", 0.3339, 0.6656, 0.5939], ["Ga", 0.3283, 0.1602, 0.5983], ["Ga", 0.5072, 0.4975, 0.5964], ["Ga", 0.6632, 0.8287, 0.598], ["Ga", 0.5015, 0.9973, 0.5957], ["Ga", 0.6695, 0.3337, 0.597], ["Ga", 0.8362, 0.6684, 0.5989], ["Ga", 0.8338, 0.1644, 0.5981], ["N", 0.1648, 0.6642, 0.5821], ["N", 0.3342, 0.9991, 0.5827], ["N", 0.165, 0.165, 0.5834], ["N", 0.3405, 0.4996, 0.5815], ["N", 0.5012, 0.8314, 0.582], ["N", 0.4977, 0.3254, 0.5835], ["N", 0.6702, 0.6675, 0.5829], ["N", 0.8316, 0.9977, 0.5837], ["N", 0.6714, 0.1687, 0.5829], ["N", 0.8349, 0.501, 0.5837], ["N", 0.0023, 0.8352, 0.5837], ["N", 0.0003, 0.3326, 0.5829], ["Ga", 0.1657, 0.6667, 0.5412], ["Ga", 0.3335, 0.9996, 0.5417], ["Ga", 0.1665, 0.1637, 0.5409], ["Ga", 0.3367, 0.5021, 0.5401], ["Ga", 0.5014, 0.8339, 0.5411], ["Ga", 0.4997, 0.3318, 0.542], ["Ga", 0.6681, 0.6678, 0.5419], ["Ga", 0.8326, 0.9993, 0.5422], ["Ga", 0.6674, 0.1674, 0.5417], ["Ga", 0.8332, 0.5008, 0.5421], ["Ga", 0.9997, 0.8328, 0.5422], ["Ga", 0.9973, 0.3332, 0.5408], ["N", 0.0, 0.5, 0.5277], ["N", 0.1667, 0.8333, 0.5277], ["N", 0.0, 0.0, 0.5277], ["N", 0.1667, 0.3333, 0.5277], ["N", 0.3333, 0.6667, 0.5277], ["N", 0.3333, 0.1667, 0.5277], ["N", 0.5, 0.5, 0.5277], ["N", 0.6667, 0.8333, 0.5277], ["N", 0.5, 0.0, 0.5277], ["N", 0.6667, 0.3333, 0.5277], ["N", 0.8333, 0.6667, 0.5277], ["N", 0.8333, 0.1667, 0.5277], ["Ga", 0.0, 0.5, 0.4861], ["Ga", 0.1667, 0.8333, 0.4861], ["Ga", 0.0, 0.0, 0.4861], ["Ga", 0.1667, 0.3333, 0.4861], ["Ga", 0.3333, 0.6667, 0.4861], ["Ga", 0.3333, 0.1667, 0.4861], ["Ga", 0.5, 0.5, 0.4861], ["Ga", 0.6667, 0.8333, 0.4861], ["Ga", 0.5, 0.0, 0.4861], ["Ga", 0.6667, 0.3333, 0.4861], ["Ga", 0.8333, 0.6667, 0.4861], ["Ga", 0.8333, 0.1667, 0.4861], ["N", 0.1667, 0.6667, 0.4725], ["N", 0.3333, 1.0, 0.4725], ["N", 0.1667, 0.1667, 0.4725], ["N", 0.3333, 0.5, 0.4725], ["N", 0.5, 0.8333, 0.4725], ["N", 0.5, 0.3333, 0.4725], ["N", 0.6667, 0.6667, 0.4725], ["N", 0.8333, 1.0, 0.4725], ["N", 0.6667, 0.1667, 0.4725], ["N", 0.8333, 0.5, 0.4725], ["N", 0.0, 0.8333, 0.4725], ["N", 1.0, 0.3333, 0.4725], ["Ga", 0.1667, 0.6667, 0.4309], ["Ga", 0.3333, 1.0, 0.4309], ["Ga", 0.1667, 0.1667, 0.4309], ["Ga", 0.3333, 0.5, 0.4309], ["Ga", 0.5, 0.8333, 0.4309], ["Ga", 0.5, 0.3333, 0.4309], ["Ga", 0.6667, 0.6667, 0.4309], ["Ga", 0.8333, 1.0, 0.4309], ["Ga", 0.6667, 0.1667, 0.4309], ["Ga", 0.8333, 0.5, 0.4309], ["Ga", 0.0, 0.8333, 0.4309], ["Ga", 1.0, 0.3333, 0.4309], ["N", 0.0, 0.5, 0.4173], ["N", 0.1667, 0.8333, 0.4173], ["N", 0.0, 0.0, 0.4173], ["N", 0.1667, 0.3333, 0.4173], ["N", 0.3333, 0.6667, 0.4173], ["N", 0.3333, 0.1667, 0.4173], ["N", 0.5, 0.5, 0.4173], ["N", 0.6667, 0.8333, 0.4173], ["N", 0.5, 0.0, 0.4173], ["N", 0.6667, 0.3333, 0.4173], ["N", 0.8333, 0.6667, 0.4173], ["N", 0.8333, 0.1667, 0.4173], ["Ga", 0.0, 0.5, 0.3757], ["Ga", 0.1667, 0.8333, 0.3757], ["Ga", 0.0, 0.0, 0.3757], ["Ga", 0.1667, 0.3333, 0.3757], ["Ga", 0.3333, 0.6667, 0.3757], ["Ga", 0.3333, 0.1667, 0.3757], ["Ga", 0.5, 0.5, 0.3757], ["Ga", 0.6667, 0.8333, 0.3757], ["Ga", 0.5, 0.0, 0.3757], ["Ga", 0.6667, 0.3333, 0.3757], ["Ga", 0.8333, 0.6667, 0.3757], ["Ga", 0.8333, 0.1667, 0.3757], ["N", 0.1667, 0.6667, 0.362], ["N", 0.3333, 1.0, 0.362], ["N", 0.1667, 0.1667, 0.362], ["N", 0.3333, 0.5, 0.362], ["N", 0.5, 0.8333, 0.362], ["N", 0.5, 0.3333, 0.362], ["N", 0.6667, 0.6667, 0.362], ["N", 0.8333, 1.0, 0.362], ["N", 0.6667, 0.1667, 0.362], ["N", 0.8333, 0.5, 0.362], ["N", 0.0, 0.8333, 0.362], ["N", 1.0, 0.3333, 0.362], ["H", 0.3333, 1.0, 0.3404], ["H", 0.1667, 0.1667, 0.3404], ["H", 0.3333, 0.5, 0.3404], ["H", 0.5, 0.8333, 0.3404], ["H", 0.6667, 0.6667, 0.3404], ["H", 0.6667, 0.1667, 0.3404], ["H", 0.8333, 0.5, 0.3404], ["H", 0.0, 0.8333, 0.3404], ["H", 1.0, 0.3333, 0.3404], ["Ga", 0.9925, 0.4959, 0.9972], ["Ga", 0.162, 0.8315, 0.9974], ["Ga", 0.9948, 0.9977, 0.9993], ["Ga", 0.1681, 0.3341, 0.0016], ["Ga", 0.331, 0.6718, 0.0015], ["Ga", 0.3316, 0.1696, 0.0068], ["Ga", 0.5069, 0.5048, 0.0014], ["Ga", 0.6668, 0.8368, 0.9977], ["Ga", 0.5039, 0.0019, 0.0065], ["Ga", 0.6648, 0.3379, 0.9985], ["Ga", 0.8341, 0.6696, 0.998], ["Ga", 0.8379, 0.1671, 0.9966], ["N", 0.1601, 0.6658, 0.013], ["N", 0.3331, 0.0004, 0.0126], ["N", 0.1632, 0.1636, 0.0148], ["N", 0.3366, 0.5044, 0.0138], ["N", 0.4995, 0.8347, 0.0149], ["N", 0.4994, 0.3337, 0.0148], ["N", 0.6709, 0.6736, 0.0136], ["N", 0.8315, 0.0022, 0.0133], ["N", 0.6707, 0.171, 0.0122], ["N", 0.8304, 0.5013, 0.0131], ["N", 0.0009, 0.8351, 0.0132], ["N", 0.9998, 0.334, 0.0131], ["Ga", 0.1643, 0.6656, 0.0544], ["Ga", 0.3314, 0.9978, 0.056], ["Ga", 0.1638, 0.1657, 0.0561], ["Ga", 0.3339, 0.5007, 0.0552], ["Ga", 0.5007, 0.8317, 0.056], ["Ga", 0.502, 0.3352, 0.0561], ["Ga", 0.6688, 0.669, 0.0547], ["Ga", 0.8327, 0.0004, 0.0543], ["Ga", 0.6703, 0.1696, 0.0549], ["Ga", 0.834, 0.5015, 0.0542], ["Ga", 0.9994, 0.8331, 0.0544], ["Ga", 0.9992, 0.3338, 0.0544], ["N", 0.0, 0.5, 0.0688], ["N", 0.1667, 0.8333, 0.0688], ["N", 0.0, 0.0, 0.0688], ["N", 0.1667, 0.3333, 0.0688], ["N", 0.3333, 0.6667, 0.0688], ["N", 0.3333, 0.1667, 0.0688], ["N", 0.5, 0.5, 0.0688], ["N", 0.6667, 0.8333, 0.0688], ["N", 0.5, 0.0, 0.0688], ["N", 0.6667, 0.3333, 0.0688], ["N", 0.8333, 0.6667, 0.0688], ["N", 0.8333, 0.1667, 0.0688], ["Ga", 0.0, 0.5, 0.1104], ["Ga", 0.1667, 0.8333, 0.1104], ["Ga", 0.0, 0.0, 0.1104], ["Ga", 0.1667, 0.3333, 0.1104], ["Ga", 0.3333, 0.6667, 0.1104], ["Ga", 0.3333, 0.1667, 0.1104], ["Ga", 0.5, 0.5, 0.1104], ["Ga", 0.6667, 0.8333, 0.1104], ["Ga", 0.5, 0.0, 0.1104], ["Ga", 0.6667, 0.3333, 0.1104], ["Ga", 0.8333, 0.6667, 0.1104], ["Ga", 0.8333, 0.1667, 0.1104], ["N", 0.1667, 0.6667, 0.124], ["N", 0.3333, 1.0, 0.124], ["N", 0.1667, 0.1667, 0.124], ["N", 0.3333, 0.5, 0.124], ["N", 0.5, 0.8333, 0.124], ["N", 0.5, 0.3333, 0.124], ["N", 0.6667, 0.6667, 0.124], ["N", 0.8333, 1.0, 0.124], ["N", 0.6667, 0.1667, 0.124], ["N", 0.8333, 0.5, 0.124], ["N", 0.0, 0.8333, 0.124], ["N", 1.0, 0.3333, 0.124], ["Ga", 0.1667, 0.6667, 0.1657], ["Ga", 0.3333, 1.0, 0.1657], ["Ga", 0.1667, 0.1667, 0.1657], ["Ga", 0.3333, 0.5, 0.1657], ["Ga", 0.5, 0.8333, 0.1657], ["Ga", 0.5, 0.3333, 0.1657], ["Ga", 0.6667, 0.6667, 0.1657], ["Ga", 0.8333, 1.0, 0.1657], ["Ga", 0.6667, 0.1667, 0.1657], ["Ga", 0.8333, 0.5, 0.1657], ["Ga", 0.0, 0.8333, 0.1657], ["Ga", 1.0, 0.3333, 0.1657], ["N", 0.0, 0.5, 0.1793], ["N", 0.1667, 0.8333, 0.1793], ["N", 0.0, 0.0, 0.1793], ["N", 0.1667, 0.3333, 0.1793], ["N", 0.3333, 0.6667, 0.1793], ["N", 0.3333, 0.1667, 0.1793], ["N", 0.5, 0.5, 0.1793], ["N", 0.6667, 0.8333, 0.1793], ["N", 0.5, 0.0, 0.1793], ["N", 0.6667, 0.3333, 0.1793], ["N", 0.8333, 0.6667, 0.1793], ["N", 0.8333, 0.1667, 0.1793], ["Ga", 0.0, 0.5, 0.2209], ["Ga", 0.1667, 0.8333, 0.2209], ["Ga", 0.0, 0.0, 0.2209], ["Ga", 0.1667, 0.3333, 0.2209], ["Ga", 0.3333, 0.6667, 0.2209], ["Ga", 0.3333, 0.1667, 0.2209], ["Ga", 0.5, 0.5, 0.2209], ["Ga", 0.6667, 0.8333, 0.2209], ["Ga", 0.5, 0.0, 0.2209], ["Ga", 0.6667, 0.3333, 0.2209], ["Ga", 0.8333, 0.6667, 0.2209], ["Ga", 0.8333, 0.1667, 0.2209], ["N", 0.1667, 0.6667, 0.2345], ["N", 0.3333, 1.0, 0.2345], ["N", 0.1667, 0.1667, 0.2345], ["N", 0.3333, 0.5, 0.2345], ["N", 0.5, 0.8333, 0.2345], ["N", 0.5, 0.3333, 0.2345], ["N", 0.6667, 0.6667, 0.2345], ["N", 0.8333, 1.0, 0.2345], ["N", 0.6667, 0.1667, 0.2345], ["N", 0.8333, 0.5, 0.2345], ["N", 0.0, 0.8333, 0.2345], ["N", 1.0, 0.3333, 0.2345], ["H", 0.3333, 1.0, 0.2562], ["H", 0.1667, 0.1667, 0.2562], ["H", 0.3333, 0.5, 0.2562], ["H", 0.5, 0.8333, 0.2562], ["H", 0.6667, 0.6667, 0.2562], ["H", 0.6667, 0.1667, 0.2562], ["H", 0.8333, 0.5, 0.2562], ["H", 0.0, 0.8333, 0.2562], ["H", 1.0, 0.3333, 0.2562], ["O", 0.002, 0.0069, 0.6375], ["Y", 0.4064, 0.098, 0.8317], ["O", 0.1832, 0.6121, 0.7707], ["O", 0.6727, 0.3406, 0.6371], ["O", 0.7513, 0.4437, 0.9014], ["O", 0.8247, 0.749, 0.9008], ["O", 0.7765, 0.2257, 0.7482], ["Y", 0.363, 0.0424, 0.9049], ["O", 0.1178, 0.8833, 0.7719], ["Y", 0.4922, 0.1592, 0.6563], ["O", 0.0262, 0.8651, 0.69], ["O", 0.8419, 0.6852, 0.9594], ["Y", 0.7702, 0.5766, 0.8108], ["O", 0.4627, 0.7932, 0.7906], ["O", 0.3297, 0.6804, 0.9629], ["O", 0.561, 0.3481, 0.8188], ["O", 0.7492, 0.0425, 0.8111], ["Y", 0.0345, 0.1855, 0.9352], ["O", 0.321, 0.1548, 0.7393], ["Y", 0.0737, 0.9093, 0.8166], ["Y", 0.3317, 0.5768, 0.8797], ["O", 0.6344, 0.1237, 0.6872], ["Y", 0.1942, 0.7825, 0.8647], ["Mg", 0.637, 0.3546, 0.8648], ["O", 0.4438, 0.2094, 0.8752], ["Y", 0.4658, 0.4815, 0.8299], ["Y", 0.6456, 0.5985, 0.7365], ["O", 0.4118, 0.4758, 0.7343], ["Y", 0.0066, 0.8581, 0.9317], ["O", 0.8612, 0.4583, 0.7919], ["O", 0.8325, 0.6743, 0.6375], ["Mg", 0.8761, 0.6195, 0.8789], ["O", 0.1963, 0.9789, 0.8605], ["O", 0.5816, 0.0907, 0.9155], ["O", 0.1957, 0.3227, 0.964], ["O", 0.7083, 0.9615, 0.8808], ["O", 0.2984, 0.128, 0.6374], ["O", 0.6265, 0.7866, 0.746], ["O", 0.6555, 0.8308, 0.6374], ["O", 0.4354, 0.9466, 0.8583], ["Y", 0.0719, 0.544, 0.8115], ["Y", 0.4325, 0.2886, 0.7767], ["Mg", 0.1746, 0.6617, 0.6485], ["O", 0.6419, 0.8535, 0.9607], ["Y", 0.1829, 0.1677, 0.872], ["O", 0.5948, 0.5943, 0.7877], ["Y", 0.3724, 0.5919, 0.7672], ["O", 0.5149, 0.6419, 0.9103], ["Mg", 0.6757, 0.5085, 0.6569], ["O", 0.523, 0.5024, 0.9632], ["O", 0.1658, 0.8383, 0.9587], ["O", 0.2697, 0.3902, 0.6692], ["O", 0.9938, 0.3192, 0.8169], ["O", 0.8507, 0.1706, 0.6373], ["Y", 0.8648, 0.4675, 0.7446], ["Y", 0.3257, 0.3039, 0.7054], ["O", 0.3083, 0.4059, 0.7933], ["O", 0.8576, 0.488, 0.6972], ["Y", 0.1509, 0.651, 0.9345], ["Y", 0.8834, 0.1563, 0.851], ["O", 0.3379, 0.7981, 0.9055], ["Y", 0.7244, 0.7828, 0.8637], ["O", 0.5232, 0.0082, 0.6337], ["Y", 0.0648, 0.2206, 0.6616], ["O", 0.8535, 0.1825, 0.9576], ["O", 0.3146, 0.6359, 0.6314], ["O", 0.9781, 0.3025, 0.6923], ["O", 0.3126, 0.3895, 0.8623], ["Mg", 0.612, 0.0663, 0.8745], ["O", 0.7785, 0.9804, 0.6914], ["Y", 0.5631, 0.8699, 0.9218], ["O", 0.5169, 0.695, 0.8446], ["Y", 0.5531, 0.1808, 0.7271], ["O", 0.2575, 0.8603, 0.8174], ["O", 0.4364, 0.7564, 0.6858], ["O", 0.0511, 0.714, 0.9019], ["Y", 0.094, 0.9816, 0.7346], ["O", 0.4966, 0.1145, 0.7863], ["O", 0.5046, 0.2903, 0.6917], ["Mg", 0.6728, 0.0079, 0.6555], ["O", 0.7108, 0.2275, 0.8495], ["O", 0.1724, 0.8223, 0.6356], ["O", 0.0093, 0.1916, 0.8898], ["O", 0.9718, 0.483, 0.9586], ["O", 0.0236, 0.0819, 0.8361], ["Y", 0.903, 0.1461, 0.7234], ["O", 0.981, 0.662, 0.8392], ["Y", 0.6851, 0.8422, 0.7911], ["Y", 0.726, 0.2187, 0.7975], ["O", 0.525, 0.4991, 0.6344], ["O", 0.0085, 0.4916, 0.6366], ["O", 0.9969, 0.0868, 0.7595], ["Y", 0.3137, 0.8743, 0.7726], ["O", 0.1915, 0.4868, 0.9152], ["Y", 0.3535, 0.5173, 0.9453], ["O", 0.4306, 0.9549, 0.7333], ["O", 0.9907, 0.0044, 0.961], ["O", 0.6338, 0.3887, 0.7503], ["O", 0.2572, 0.1413, 0.8077], ["O", 0.8682, 0.6668, 0.7414], ["Y", 0.6777, 0.5673, 0.9295], ["O", 0.8301, 0.8017, 0.8193], ["O", 0.1824, 0.0776, 0.9153], ["O", 0.6985, 0.6418, 0.6893], ["O", 0.6861, 0.5582, 0.8549], ["O", 0.6446, 0.3344, 0.9604], ["Mg", 0.1346, 0.9528, 0.6541], ["Y", 0.7719, 0.3032, 0.9335], ["Y", 0.8241, 0.84, 0.6641], ["O", 0.2376, 0.6291, 0.8448], ["Y", 0.5671, 0.8938, 0.7139], ["O", 0.0982, 0.1407, 0.7016], ["Y", 0.8458, 0.3443, 0.6657], ["Mg", 0.4184, 0.7989, 0.8302], ["Y", 0.4402, 0.6032, 0.6602], ["Y", 0.1004, 0.2142, 0.7978], ["Mg", 0.8981, 0.6749, 0.7002]]}, "definitions": "The barrier for holes is the channel's valence edge less the insulator's, and that for electrons is the insulator's conduction edge less the channel's. By our own rule, the glass's valence edge passes over one filled level for every 20 anions, which in oxides usually puts it 0.2 to 0.7 eV under the highest, and with nitrogen can put it further. Its conduction edge passes over up to as many empty levels that are spread over fewer than ten atoms.", "run_times": ["r²SCAN and HSE06 on the channel's crystal (4 atoms): 11 s on 16 vCPUs (Intel Xeon).", "melt, quench and vibrations of the glass with PET-MAD, 6 runs (108 atoms): 1,664 to 1,764 s each on 4 vCPUs (AMD EPYC).", "r²SCAN relaxation of the glass in the DFT code, 6 runs (108 atoms): 193 to 602 s each on 16 vCPUs (AMD EPYC, Intel Xeon).", "levels of the glass in the DFT code, once with HSE06 and twice with dielectric-dependent PBE0, 6 runs (108 atoms): 225 to 496 s each on 16 vCPUs (AMD EPYC, Intel Xeon).", "melt and quench of the insulator on the channel with PET-MAD, 10 runs (285 atoms): 675 to 1,600 s each on 16 vCPUs (AMD EPYC, Intel Xeon).", "r²SCAN relaxation of the stack in the DFT code, 10 runs (375 atoms): 264 to 811 s each on 16 vCPUs (AMD EPYC, Intel Xeon)."]}